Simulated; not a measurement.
{"formula": "Sr1.8Ca0.2CuO3", "space_group": "Immm", "property": "random alloy", "of": {"alloy": "(Sr1-xCax)2CuO3", "x": 0.1}, "method": {"name": "r²SCAN on a special quasirandom cell of 60 atoms, at 0 K and without the entropy of mixing; the gap is HSE06's without spin–orbit coupling, from that cell's highest filled level to its lowest empty one", "program": "The DFT code, and icet 4.0 for the arrangement", "known_error": "In our tests on nine magnetic oxides of copper, HSE06's gap was always wider than the measured one, by 1.4 eV on average."}, "notes": ["The gap is that of one small arrangement, whose outermost levels may lie on a few atoms, so it can differ in a larger cell.", "In our tests two codes' mixing energies differed by up to 1.3 meV per atom, which here would be 0.04 eV in the interaction parameter.", "Without a U, r²SCAN's gap in a compound with moments on an open d shell can be several times too narrow, or missing.", "r²SCAN can choose the wrong magnetic order for an end member, or give one to a crystal that really has none.", "The cell holds only 2 Ca atoms, so it is a rough stand-in for a random alloy.", "The distances are means over each shared site's 7 nearest atoms.", "The formation energy is relative to fcc Sr (ferromagnetic in r²SCAN, unlike the real metal; the moments lower it by about 8 meV per atom), fcc Ca, fcc Cu and O₂ molecules.", "Our list of phases has no other structure of this formula, so none was compared."], "structure": {"cell": {"a": 3.486, "b": 3.902, "c": 12.594}, "sites": [[{"Sr": 0.9, "Ca": 0.1}, "4i", 0, 0, 0.3526], ["Cu", "2a", 0, 0, 0], ["O", "2d", 0.5, 0, 0.5], ["O", "4i", 0, 0, 0.155]], "relaxed_in": "r²SCAN", "starting_structure": "one between the relaxed Sr2CuO3 and Ca2CuO3, both begun in the structure of Sr2CuO3, which is a measured one from the Crystallography Open Database"}, "values": {"band_gap_eV": 3.13, "mixing_energy_meV_per_atom": 5.5, "interaction_parameter_eV_per_shared_site": 0.183, "formation_energy_eV_per_atom": -2.322, "net_spin_moment_μB_per_atom": 0.0, "mean_sizes_of_spin_moments_in_atomic_spheres_μB": {"Cu": 0.46}, "density_g_per_cm3": 5.38, "volume_Å3_per_atom": 14.27, "volume_above_vegards_law_percent": 0.1, "mean_nearest_neighbour_distances_Å": {"Sr–O": 2.59, "Ca–O": 2.52}}, "ground_state": {"method": "r²SCAN", "program": "dft", "energy_above_hull_meV_per_atom": 5}, "notes_on_the_results": {"notes": ["The cell's spins were started in the antiferromagnetic order that was found for Sr2CuO3. No other start was tried, so a lower state may exist, and a real alloy's spins may be disordered. The mixing energy is taken from each end member's own lowest state, which for Ca2CuO3 is antiferromagnetic.", "The structure is the supercell's average, in Sr2CuO3's symmetry, and the atoms lie up to 0.09 Å from its sites. A learned potential took the relaxation's first steps, and DFT finished it."]}, "run_times": {"this_property": ["r²SCAN single point, 23 runs: from 4 s (6 atoms, 336 k-points, light settings) to 14 s (12 atoms, 196 k-points, spin-polarised, light settings) on 4 vCPUs, summing to 2.9 min.", "r²SCAN single point, 10 runs (spin-polarised): from 5 s (12 atoms, 200 k-points, light settings) to 3.4 min (60 atoms, 48 k-points) on 16 vCPUs (AMD EPYC), summing to 5.0 min.", "r²SCAN relaxation, 4 runs: from 10 s (6 atoms, 480 k-points, 5 steps) to 16 s (12 atoms, 60 k-points, spin-polarised, 6 steps) on 4 vCPUs, summing to 49 s.", "r²SCAN relaxation, 7 runs: from 8 s (6 atoms, 1,125 k-points, 5 steps) to 67 s (60 atoms, 12 k-points, spin-polarised, 4 steps) on 16 vCPUs (AMD EPYC), summing to 2.1 min.", "r²SCAN single point with band energies, 9 runs (spin-polarised): from 14 s (12 atoms, 240 k-points, bands at 15 k-points) to 8.3 min (60 atoms, 48 k-points, bands at 105 k-points) on 16 vCPUs (AMD EPYC), summing to 25 min.", "The learned potential PET-MAD, first guess at the structure, which DFT may not use (6 atoms): 10 s on 4 vCPUs (AMD EPYC).", "The learned potential PET-OMat, relaxations of the shaken end members, with the choice of their supercell (60 atoms): 21 s on 4 vCPUs (Intel Xeon).", "icet and the learned potential PET-OMat, search for a special quasirandom structure, and its relaxation to start DFT from (60 atoms): 19 s on 4 vCPUs (Intel Xeon).", "HSE06 single point with band energies (60 atoms, 8 k-points, bands at 3 k-points, spin-polarised): 4.3 min on 32 vCPUs (AMD EPYC).", "Together these used 11 vCPU-hours.", "Its runs, timed or not, include those on its pure end members."]}}